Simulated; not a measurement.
{"formula": "La2O2Te", "space_group": "I4/mmm", "property": "cell", "units": {"volume": "Å³ per atom", "a": "Å", "c": "Å"}, "notes": ["The measured volume is a single paper's, mostly at room temperature, and other papers' can differ from it by 1 or 2%.", "A calculated cell leaves out zero-point and thermal expansion, unless its method names them.", "The starting structure is a measured one from the Crystallography Open Database, with 5 atoms in the primitive cell.", "A method without structure_from relaxed the crystal itself. Its time sums all of its runs on this crystal, with any search of magnetic orders. A method with structure_from starts from that ground state, whose runs its time leaves out, and so does one with relaxed_again_from, which then relaxes the crystal by its own method. Runs on elements and free atoms, which many crystals share, are mostly left out too. Machines differ, so like runs' times can differ severalfold. K-points are counted before symmetry."], "calculated": {"the local density approximation": [{"method": "LDA", "program": "our DFT code", "values": {"volume": 21.03, "a": 4.048, "c": 12.831}, "vCPU_hours": 0.039, "longest_run": "Our DFT code, LDA single point (5 atoms, 100 k-points, spin-polarised): 11 s on 4 vCPUs (Intel Xeon)"}], "GGAs": [{"method": "AM05", "program": "VASP 6.6.1", "values": {"volume": 21.73, "a": 4.089, "c": 12.996}}, {"method": "BLYP", "program": "our DFT code", "values": {"volume": 23.81, "a": 4.199, "c": 13.503}, "vCPU_hours": 0.072, "longest_run": "Our DFT code, BLYP single point (5 atoms, 100 k-points, spin-polarised): 13 s on 4 vCPUs (Intel Xeon)"}, {"method": "PBE", "program": "VASP 6.6.1", "values": {"volume": 22.62, "a": 4.138, "c": 13.211}}, {"method": "PBE", "program": "our DFT code", "values": {"volume": 22.61, "a": 4.138, "c": 13.208}, "vCPU_hours": 0.059, "longest_run": "Our DFT code, PBE relaxation (5 atoms, 100 k-points, 7 steps): 20 s on 4 vCPUs (Intel Xeon)"}, {"method": "PBEsol", "program": "our DFT code", "values": {"volume": 21.6, "a": 4.082, "c": 12.963}, "vCPU_hours": 0.059, "longest_run": "Our DFT code, PBEsol single point with band energies (5 atoms, 100 k-points, bands at 61 k-points): 16 s on 4 vCPUs (Intel Xeon)"}, {"method": "PBEsol", "program": "VASP 6.6.1", "values": {"volume": 21.58, "a": 4.083, "c": 12.948}}, {"method": "revPBE", "program": "our DFT code", "values": {"volume": 23.13, "a": 4.165, "c": 13.334}, "vCPU_hours": 0.071, "longest_run": "Our DFT code, revPBE single point (5 atoms, 400 k-points): 15 s on 4 vCPUs (Intel Xeon)"}, {"method": "RPBE", "program": "our DFT code", "values": {"volume": 23.32, "a": 4.175, "c": 13.382}, "vCPU_hours": 0.051, "longest_run": "Our DFT code, RPBE single point with band energies (5 atoms, 72 k-points, bands at 61 k-points): 16 s on 4 vCPUs (Intel Xeon)"}], "GGAs with dispersion forces": [{"method": "BEEF-vdW", "program": "VASP 6.6.1", "values": {"volume": 22.89, "a": 4.158, "c": 13.241}}, {"method": "optB86b-vdW", "program": "VASP 6.6.1", "values": {"volume": 21.98, "a": 4.113, "c": 12.996}}, {"method": "optB88-vdW", "program": "VASP 6.6.1", "values": {"volume": 22.34, "a": 4.13, "c": 13.096}}, {"method": "PBE+D3", "program": "our DFT code", "values": {"volume": 21.85, "a": 4.101, "c": 12.996}, "vCPU_hours": 0.062, "longest_run": "Our DFT code, PBE+D3 relaxation (5 atoms, 100 k-points, 5 steps): 17 s on 4 vCPUs (Intel Xeon)"}, {"method": "rev-vdW-DF2", "program": "VASP 6.6.1", "values": {"volume": 22.06, "a": 4.117, "c": 13.017}}, {"method": "revPBE+D3", "program": "our DFT code", "values": {"volume": 21.71, "a": 4.096, "c": 12.939}, "vCPU_hours": 0.041, "longest_run": "Our DFT code, revPBE+D3 single point (5 atoms, 100 k-points, spin-polarised): 12 s on 4 vCPUs (Intel Xeon)"}, {"method": "rVV10", "program": "VASP 6.6.1", "values": {"volume": 22.94, "a": 4.165, "c": 13.225}}, {"method": "vdW-DF-cx", "program": "VASP 6.6.1", "values": {"volume": 21.66, "a": 4.095, "c": 12.919}}, {"method": "vdW-DF2", "program": "VASP 6.6.1", "values": {"volume": 24.19, "a": 4.23, "c": 13.523}}, {"method": "vdW-DF3-opt2", "program": "VASP 6.6.1", "values": {"volume": 21.94, "a": 4.109, "c": 12.991}}], "meta-GGAs": [{"method": "LAK", "program": "VASP 6.6.1", "values": {"volume": 23.35, "a": 4.18, "c": 13.363}}, {"method": "MS2", "program": "VASP 6.6.1", "values": {"volume": 22.0, "a": 4.105, "c": 13.059}}, {"method": "revTPSS", "program": "VASP 6.6.1", "values": {"volume": 22.17, "a": 4.124, "c": 13.035}}, {"method": "r²SCAN", "program": "our DFT code", "values": {"volume": 22.46, "a": 4.131, "c": 13.159}, "vCPU_hours": 0.049, "longest_run": "Our DFT code, r²SCAN single point (5 atoms, 100 k-points, spin-polarised): 14 s on 4 vCPUs (Intel Xeon)"}, {"method": "r²SCAN", "program": "VASP 6.6.1", "values": {"volume": 22.44, "a": 4.131, "c": 13.15}}, {"method": "r²SCAN+D3", "program": "our DFT code", "values": {"volume": 22.11, "a": 4.114, "c": 13.065}, "vCPU_hours": 0.066, "longest_run": "Our DFT code, r²SCAN+D3 single point with band energies (5 atoms, 100 k-points, bands at 61 k-points): 18 s on 4 vCPUs (Intel Xeon)"}, {"method": "r²SCAN+D4", "program": "our DFT code", "values": {"volume": 22.22, "a": 4.12, "c": 13.095}, "vCPU_hours": 0.044, "longest_run": "Our DFT code, r²SCAN+D4 single point (5 atoms, 100 k-points, spin-polarised): 14 s on 4 vCPUs (Intel Xeon)"}, {"method": "r²SCAN+rVV10", "program": "our DFT code", "values": {"volume": 22.12, "a": 4.116, "c": 13.059}, "vCPU_hours": 0.048, "longest_run": "Our DFT code, r²SCAN+rVV10 single point with band energies (5 atoms, 100 k-points, bands at 61 k-points): 14 s on 4 vCPUs (AMD EPYC 7R43)"}, {"method": "SCAN", "program": "VASP 6.6.1", "values": {"volume": 22.3, "a": 4.121, "c": 13.126}}], "hybrid functionals": [{"method": "B3LYP", "program": "our DFT code", "values": {"volume": 23.3, "a": 4.17, "c": 13.397}, "vCPU_hours": 0.48, "longest_run": "Our DFT code, B3LYP relaxation (5 atoms, 75 k-points, 5 steps): 85 s on 16 vCPUs (Intel Xeon)"}, {"method": "HSE06", "program": "our DFT code", "values": {"volume": 22.3, "a": 4.118, "c": 13.147}, "vCPU_hours": 0.22, "longest_run": "Our DFT code, HSE06 single point with band energies (5 atoms, 147 k-points, bands at 4 k-points): 21 s on 16 vCPUs (Intel Xeon)"}, {"method": "HSE06+D3", "program": "our DFT code", "values": {"volume": 21.24, "a": 4.066, "c": 12.846}, "vCPU_hours": 0.15, "longest_run": "Our DFT code, HSE06 single point with band energies (5 atoms, 147 k-points, bands at 4 k-points): 15 s on 16 vCPUs (Intel Xeon)"}, {"method": "HSEsol", "program": "our DFT code", "values": {"volume": 21.65, "a": 4.083, "c": 12.985}, "vCPU_hours": 0.54, "longest_run": "Our DFT code, HSEsol relaxation (5 atoms, 75 k-points, 6 steps): 62 s on 16 vCPUs (Intel Xeon)"}, {"method": "PBE0", "program": "our DFT code", "values": {"volume": 22.3, "a": 4.119, "c": 13.143}, "vCPU_hours": 0.36, "longest_run": "Our DFT code, PBE0 relaxation (5 atoms, 75 k-points, 5 steps): 45 s on 16 vCPUs (Intel Xeon)"}, {"method": "r²SCAN0", "program": "our DFT code", "values": {"volume": 22.29, "a": 4.12, "c": 13.133}, "vCPU_hours": 0.35, "longest_run": "Our DFT code, r²SCAN0 single point with band energies (5 atoms, 147 k-points, bands at 4 k-points): 47 s on 16 vCPUs (Intel Xeon)"}, {"method": "r²SCANh", "program": "our DFT code", "values": {"volume": 22.42, "a": 4.128, "c": 13.152}, "vCPU_hours": 0.23, "longest_run": "Our DFT code, r²SCAN single point with band energies (5 atoms, 100 k-points, bands at 61 k-points): 19 s on 4 vCPUs (Intel Xeon)"}]}, "without_a_value": [{"methods": ["HSE06 in VASP"], "why": "It gave no result. The electrons did not reach self-consistency."}, {"methods": ["r²SCAN in ABINIT"]}, {"methods": ["r²SCAN-L in VASP"], "why": "Our set-up doesn't run it."}, {"methods": ["OFR2 in VASP"], "why": "Our set-up doesn't run it."}]}